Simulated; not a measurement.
{"formula": "La3YO6", "space_group": "Ia-3", "property": "point defect", "of": {"defect": "O vacancy"}, "method": {"name": "r²SCAN supercell at one k-point, searched from several starting structures in PBEsol, corrected for its size, and set against HSE06's band edges, with the energies of the states that are stable or nearly so from a larger supercell of 160 atoms", "program": "VASP 6.6.1, with our DFT code for the band edges and the permittivity, and pydefect 0.10.1 for the correction", "known_error": "Seven anion vacancies' levels were 0.6 eV from measured ones on average; formation energies were 0.5 eV off for Schottky and Frenkel pairs, nearly all in halides, and a like calculation of neutral oxygen vacancies was 0.8 eV off; those tests had no larger supercell."}, "notes": ["Charges from +2 to 0 were calculated, in a supercell of 80 atoms whose images lie 11.2 Å apart. There, at one mean-value k-point, away from Γ, VASP relaxed five defect structures with PBEsol, and then, with r²SCAN, the best at each charge that the defect held. A relaxation stops, often at its first step in the second functional, once it is predicted to gain under 4 meV more in the first or 8 meV in the second, and that gain is counted. One that runs out of steps may have up to 50 meV left. The size correction (after Kumagai and Oba) uses a static permittivity of 16.4.", "The remaining notes are on the crystal's structure and ground state.", "The gap in r²SCAN is typically 20 to 30% too narrow, by our tests."], "caution": "Some of these results are doubtful; see the notes after them.", "values": {"host_band_gap_eV": 4.52, "stable_charges": [2, 1, 0], "further_charges_may_be_stable": true, "transition_levels": [{"charges": "+2/+1", "above_valence_band_eV": 2.84, "below_conduction_band_eV": 1.69}, {"charges": "+1/0", "above_valence_band_eV": 3.94, "below_conduction_band_eV": 0.58}], "formation_energy_with_fermi_level_at_valence_band_top_eV": {"+2": -6.32, "+1": -3.48, "0": 0.46}, "formation_energy_with_fermi_level_in_mid_gap_eV": -1.79, "growth_for_these_energies": {"favours_the_defect": "most", "chemical_potentials_from_elements_at_0_K_eV": {"O": -6.14}, "in_equilibrium_with": ["the phases into which the crystal would decompose, in its place", "elemental La", "solid La₂O₃ from the Materials Project"]}, "opposite_growth": {"chemical_potentials_from_elements_at_0_K_eV": {"O": -1.1}, "in_equilibrium_with": ["the phases into which the crystal would decompose, in its place", "O₂ gas at 1000 K and 1 bar"], "adds_to_formation_energy_eV": 5.04}, "unpaired_electrons": {"+2": 0, "+1": 1, "0": 0}, "capture_of_a_carrier": {"charge_before": 1, "captures": "hole", "zero_phonon_line_eV": 2.84, "relaxation_energy_eV": 0.67, "mean_phonon_energy_meV": 51, "huang_rhys_factor": 13.2, "classical_barrier_to_nonradiative_capture_eV": 1.74, "emission_peak_if_radiative_eV": 2.16, "emission_width_at_300_K_eV": 0.5}}, "structure": {"cell": {"a": 11.192}, "sites": [["La", "24d", 0.2815, 0, 0.25], ["Y", "8a", 0, 0, 0], ["O", "48e", 0.0954, 0.1343, 0.6266]], "relaxed_in": "r²SCAN", "starting_structure": "an ordered model of a disordered alloy, made by putting other elements into a structure from the Materials Project or the Crystallography Open Database and relaxing it with the learned potential PET-OMat"}, "ground_state": {"method": "r²SCAN", "program": "our DFT code", "energy_above_hull_meV_per_atom": 23, "magnetic_order": "none"}, "notes_on_the_results": {"notes": ["Aligned by the mean electrostatic potential, HSE06's valence-band top lies 0.69 eV below r²SCAN's, and its conduction-band bottom 0.33 eV above r²SCAN's, whose gap is 3.50 eV with the supercell's settings. Unless it is said below, a deep level stays put while those edges move, so its depth changes by that edge's shift.", "With r²SCAN, VASP also relaxed the states that are stable or nearly so in a larger supercell, of 160 atoms whose images lie 15.8 Å apart, and corrected them likewise. That changed their energies by 0.00 eV at +2, 0.00 eV at +1 and 0.00 eV at 0. The results include those changes, while the structures, the relaxation that follows a capture and any other state's energy are the first cell's. Counting from the valence-band top, the first cell alone gave (+2/+1) at 2.84 eV; (+1/0) at 3.94 eV.", "At a charge of +2, its nearest Y (at first 2.33 Å away) moves about 0.3 Å outwards, and its 3 nearest La (at first 2.41 to 2.46 Å away) move about 0.2 Å outwards. At a charge of +1, with one unpaired electron and 75% of the atoms' spin on three La and one Y, its nearest Y (at first 2.33 Å away) moves about 0.2 Å outwards, and its 3 nearest La (at first 2.41 to 2.46 Å away) move about 0.1 Å outwards. At a charge of 0, its nearest Y (at first 2.33 Å away) moves about 0.15 Å outwards, and its 3 nearest La (at first 2.41 to 2.46 Å away) move about 0.1 Å outwards.", "These energies put the crystal 23 meV per atom above its competing phases of other formulas, which is within the functional's error, so it is taken as level with them, which narrows the chemical potentials' range or fixes them.", "At a charge of +1 the defect can capture a hole from the valence-band top, which frees 2.84 eV. The atoms then move, by 2.1 amu^½ Å in mass-weighted distance, and give 0.67 eV to phonons, so the emission peaks at 2.16 eV. Of that relaxation, 0.31 eV is the correction for the cell's size, mostly for the ions' polarisation beyond it. The motion and its forces are only those within the cell. By the forces that set off that motion, the phonons' mean energy is 51 meV, and so the Huang–Rhys factor is 13. That makes the band 0.44 eV wide at half its height in the cold, and 0.50 eV at 300 K. The two states' parabolas cross 1.7 eV up, which is the classical barrier to capture without light. Any error in HSE06's gap passes into these energies. Stiff modes rule the phonons' mean energy, so the Huang–Rhys factor is a lower bound. The hole is taken from its band's edge, though by this method it first traps itself in this crystal, by 0.32 eV, which would lower the zero-phonon line by as much. In our tests in GaN, this method's emission peaks were 0.15 to 0.9 eV too low.", "Much of the conduction-band bottom lies on La, whose 4f levels r²SCAN misplaces, so the defect's levels are less sure than usual. No run was made at a negative charge, since the search stops where PBEsol shows no level of the defect's own for more electrons, so such a state isn't ruled out.", "O₂ is taken as no richer than at 1000 K and 1 bar, and all else is at 0 K. With the Fermi level less than 3.48 eV above the valence-band top its energy is below zero, so it would form until it had pushed the Fermi level back.", "HSE06 often makes so wide a gap too narrow, by a few tenths of an eV or, in the widest, by over 2 eV, so levels may lie further from one edge or both than is given, and one just inside the true gap may be missed. The edges' error also passes into the formation energies of charged states, and of those with a shallow or localised carrier.", "The remaining notes are on the crystal's structure and ground state.", "Another structure of this formula, one built by analogy in space group R-3, lies 20 meV per atom below the crystal."]}, "run_times": {"this_property": ["Our DFT code, r²SCAN single point (40 atoms, 3×3×3 k-mesh): 16 s on 4 vCPUs (AMD EPYC).", "Our DFT code, HSE06 single point with band energies (40 atoms, 2×2×2 k-mesh, bands at 1 k-point): 2.9 min on 16 vCPUs (AMD EPYC).", "Our DFT code, r²SCAN single point with band energies (40 atoms, 3×3×3 k-mesh, bands at 4 k-points): 8 s on 16 vCPUs (AMD EPYC).", "Our DFT code, r²SCAN DFPT Γ-point phonons, permittivity and Born charges with their ground state (40 atoms, 3×3×3 k-mesh, further k-points of its own for the field's response): 2.1 min on 16 vCPUs (AMD EPYC).", "pydefect, finite-size charge corrections, 9 runs: 2 to 4 s each on 4 vCPUs, summing to 26 s.", "Its runs, timed or not, include those on the perfect crystal, and any on an element, but not those behind its hull of competing phases."]}}